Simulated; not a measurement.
{"stack_from_the_bottom_up": "Al-terminated CuAl2(110) | Al3Sc(111)", "subject": "The electrical resistance and the adhesion of a clean, sharp join of two conductors, as at the floor of a via in a chip's wiring.", "series": ["Sharp joins with Al-terminated CuAl2(110) (what changes is the other conductor, and with it the match of the lattices)", "Sharp joins with Al3Sc(111) (what changes is the other conductor, and with it the match of the lattices)"], "method": {"structure": "Plane-wave PAW r²SCAN in our DFT code, at 0 K, with a smooth cutoff centred on 450 eV and no spin–orbit coupling. The slab has 124 atoms and 84 Å², with vacuum beyond it and a dipole correction. Its crystals share one plane lattice, at which each bulk was relaxed along the normal. Each lead's outer planes keep that bulk's spacing, and the upper ones move as one block. The rest was relaxed with 12 k-points in the plane and 0.2 eV of Gaussian smearing, without spin.", "search": "The learned potentials PET-MAD-XS and PET-MAD proposed forms, in 360 relaxations and short anneals. Those varied each crystal's translation and twin, and the number of each lead's atoms at its face (by whole formula units), which come from or go to its bulk. 2 of 2 independent searches ended within 0.01 J/m² of PET-MAD's lowest. r²SCAN relaxed 4 forms, and the lowest that kept both leads' crystals whole is given. The faces, their terminations and orientation, and the repeat were chosen, and not searched. The interfaces were kept sharp, so mixing and reaction weren't tried.", "resistance": "Landauer transmission at zero bias between two semi-infinite perfect crystals, from plane-wave PAW DFT in our DFT code, in r²SCAN, PBEsol and LAK (the meta-GGA of Lebeda, Aschebrock and Kümmel), all on one structure. The junction's potential comes from a slab of 232 atoms, with about 15 Å or more of each crystal, k-points that span 38 Å or more, a Gaussian smearing of 0.1 eV and no search for lower electronic states. Each crystal's potential comes from a bulk run of its own. The plane waves fade out smoothly around 450 eV in r²SCAN, 360 eV in PBEsol and 570 eV in LAK. The conductance per area, G, is averaged over the electrons' energies at 300 K, with the atoms at rest, and is summed over 488 inequivalent k-points in r²SCAN, which the program refined. With G₁ and G₂ the perfect crystals' ballistic conductances, the specific resistance is 1/G − (1/G₁ + 1/G₂)/2, a formula that takes the arriving electrons' directions to be randomised. 1 fΩ m² is 10⁻¹⁵ Ω m².", "adhesion": "The work of adhesion parts two materials. A bare lead is left with a perfect, pure face, for which any atoms come from or go to its bulk. Each half keeps the stack's plane lattice, and was shaken and relaxed by r²SCAN, with no search for reconstructions. The energies are single points with 22 k-points and 0.15 eV of smearing, extrapolated to none, each with a search for lower electronic states, which tries other magnetic orders in r²SCAN only. PBEsol and RPBE use r²SCAN's structures, scaled evenly to their own mean volume of the two leads."}, "checks_and_errors": {"resistance": "This method missed its lab check. On sharp joins of 27 pairs of elemental metals, the main method differed from the resistances measured in cold, mostly sputtered multilayers by a factor of 1.8 on average, with 16 too high, and several off by over threefold. A magnet counted by a quarter of the sum of its two spins' resistances. Without the 4 pairs that mix most in those samples the mean factor was 1.6. Where two pairs' measurements differ by over 75%, it ordered them rightly 83% of the time. Through a layer of h-BN it was many orders of magnitude under the one measurement, whose transferred sheet may not have been in clean contact. We found no usable measurement for a conducting liner, a residue or a compound's join. As a second code, SIESTA with TBtrans repeated 88 of our smaller junctions in PBEsol, on the same structures and by the same formula. Of those, 53 had a liner or residue, and 81 were drawn at random. It gave no result on 2 more. It hadn't finished 2 more. Our DFT code's whole resistance differed from SIESTA's by a median 1.9%, and by at most 17%.", "adhesion": "Works of adhesion missed our lab check, on 12 similar pairs, nearly all with Cu. Clean cells at 0 K differed from the measurements, most of which were made hot, by 99% of their size on average (10 too high).", "our_tests_of_these_stacks": "In 12 stacks, longer leads with refined k-points moved the resistance by under 4%, but by 9% through graphene. In eight, denser k-points moved the work by under 1%. Relaxing 4 Å more of each lead moved the work by up to 3%, and the resistance by up to 4% in six joins and by 5, 9 and 21% through three crystalline films. In 12 joins drawn at random, a search of twice the effort from another seed found a form over 0.01 J/m² lower once, by 0.02 J/m². Another orientation can change both values far more. ", "limits": "A real join is often rough, mixed or contaminated. A small repeat has no widely spaced misfit dislocations, and fixes the crystals' orientation and strain."}, "layers_in_r²SCAN": {"lower CuAl2": {"crystal": "θ phase", "surface_cells": 4, "principal_strains_in_the_plane_percent": [2.1, 1.1], "strain_along_the_normal_percent": -1.4}, "upper Al3Sc": {"crystal": "L12", "surface_cells": 3, "principal_strains_in_the_plane_percent": [-1.0, -2.1], "strain_along_the_normal_percent": 0.6, "least_angle_between_its_closest_rows_and_those_of_the_crystal_below_deg": 0}, "atoms_added_to_the_lower_and_the_upper_lead's_perfect_face": [0, 0]}, "resistance": {"by_method": {"r²SCAN": {"specific_resistance_fOhm_m2": 1.79, "conductance_per_fOhm_m2": 0.3075, "perfect_crystal's_ballistic_conductance_per_fOhm_m2": {"lower CuAl2": 0.902, "upper Al3Sc": 0.551}, "percent_of_channels_reflected": {"lower CuAl2": 65.9, "upper Al3Sc": 44.2}, "percent_that_must_reflect_for_want_of_a_channel_at_the_same_wavevector_of_this_cell": {"lower CuAl2": 40.0, "upper Al3Sc": 2.0}, "program's_estimate_of_the_k_sum's_error_in_the_conductance_percent": 0.8}, "PBEsol": {"specific_resistance_fOhm_m2": 1.67, "conductance_per_fOhm_m2": 0.3221, "perfect_crystal's_ballistic_conductance_per_fOhm_m2": {"lower CuAl2": 0.934, "upper Al3Sc": 0.554}, "percent_of_channels_reflected": {"lower CuAl2": 65.5, "upper Al3Sc": 41.8}, "percent_that_must_reflect_for_want_of_a_channel_at_the_same_wavevector_of_this_cell": {"lower CuAl2": 41.0, "upper Al3Sc": 1.0}, "program's_estimate_of_the_k_sum's_error_in_the_conductance_percent": 0.8}, "LAK": {"specific_resistance_fOhm_m2": 1.84, "conductance_per_fOhm_m2": 0.3021, "perfect_crystal's_ballistic_conductance_per_fOhm_m2": {"lower CuAl2": 0.884, "upper Al3Sc": 0.551}, "percent_of_channels_reflected": {"lower CuAl2": 65.8, "upper Al3Sc": 45.1}, "percent_that_must_reflect_for_want_of_a_channel_at_the_same_wavevector_of_this_cell": {"lower CuAl2": 39.0, "upper Al3Sc": 1.0}, "program's_estimate_of_the_k_sum's_error_in_the_conductance_percent": 0.8}}, "range_across_methods_as_percent_of_their_mean": 9.7, "what_it_adds_to_a_via_of_10_by_10_nm_in_r²SCAN_ohm": 17.9, "specific_resistance_if_the_join_scattered_every_electron_at_random_from_r²SCAN's_leads_fOhm_m2": 1.46}, "adhesion": {"lower CuAl2 | upper Al3Sc": {"work_of_adhesion_J_m2": {"r²SCAN": 1.95, "PBEsol": 2.08, "RPBE": 1.52}, "work_functions_of_the_parted_faces_in_r²SCAN_eV": {"lower half": 4.39, "upper half": 4.33}}}, "with_copper_for_comparison": {"Cu(111) | Al-terminated CuAl2(110)": {"work_of_adhesion_J_m2": {"r²SCAN": 2.43, "PBEsol": 2.59, "RPBE": 1.79}}, "Cu(111) | Al3Sc(111)": {"specific_resistance_fOhm_m2": {"r²SCAN": 1.59, "PBEsol": 1.6, "LAK": 1.6}, "work_of_adhesion_J_m2": {"r²SCAN": 2.57, "PBEsol": 2.73, "RPBE": 1.98}}}, "bonds_and_charges_in_r²SCAN": {"lower CuAl2 | upper Al3Sc": {"spacing_of_the_two_first_layers_A": 2.12, "their_ranges_of_heights_A": [0.02, 0.6], "pairs_of_the_two_materials": {"Al-Al": {"shortest_A": 2.62, "within_2.9_A": {"per_nm2": 7.1, "mean_A": 2.65}}, "Al-Sc": {"shortest_A": 2.78, "within_3.19_A": {"per_nm2": 5.9, "mean_A": 2.97}}, "Cu-Al": {"shortest_A": 2.66, "within_3.04_A": {"per_nm2": 14.3, "mean_A": 2.7}}, "Cu-Sc": {"shortest_A": 2.87, "within_3.32_A": {"per_nm2": 9.5, "mean_A": 3.03}}}, "atoms_at_the_interface": {"lower CuAl2": {"Al": {"atoms": 4}}, "upper Al3Sc": {"Sc": {"atoms": 3}, "Al": {"atoms": 9}}}}, "the leads' deeper relaxed planes": {"lower CuAl2": {"Al": {"atoms": 16}, "Cu": {"atoms": 8}}, "upper Al3Sc": {"Sc": {"atoms": 6}, "Al": {"atoms": 18}}}}, "structure": {"about": "The relaxed slab. Its first 28 atoms and its next 24 are perfect crystal, which the lower and the upper lead continue.", "cell_A": [[9.8046, 0.0, 0.0], [-4.9023, 8.5782, 0.0], [0.0, 0.0, 35.0]], "atoms_A": [["Al", 2.451, 7.212, 10.686], ["Al", 4.902, 2.923, 10.686], ["Al", -2.451, 7.212, 10.686], ["Al", 0.0, 2.923, 10.686], ["Al", 0.0, 5.849, 9.33], ["Al", 2.451, 1.56, 9.33], ["Al", 4.902, 5.849, 9.33], ["Al", 7.353, 1.56, 9.33], ["Al", 4.902, -0.003, 9.33], ["Al", 2.451, 4.286, 9.33], ["Al", 0.0, -0.003, 9.33], ["Al", -2.451, 4.286, 9.33], ["Al", -2.451, 7.212, 7.974], ["Al", 0.0, 2.923, 7.974], ["Al", 2.451, 7.212, 7.974], ["Al", 4.902, 2.923, 7.974], ["Cu", -1.226, 5.068, 7.237], ["Cu", 1.226, 0.779, 7.237], ["Cu", 3.677, 5.068, 7.237], ["Cu", 6.128, 0.779, 7.237], ["Cu", 1.226, 5.068, 7.237], ["Cu", 3.677, 0.779, 7.237], ["Cu", 6.128, 5.068, 7.237], ["Cu", 8.579, 0.779, 7.237], ["Al", 0.0, 7.212, 6.5], ["Al", 2.451, 2.923, 6.5], ["Al", 4.902, 7.212, 6.5], ["Al", 7.353, 2.923, 6.5], ["Sc", 4.884, 7.21, 25.185], ["Sc", 4.884, 1.491, 25.185], ["Sc", -0.018, 4.351, 25.185], ["Al", -0.018, 1.491, 25.185], ["Al", 4.884, 4.351, 25.185], ["Al", -0.018, 7.21, 25.185], ["Al", 2.433, 0.062, 25.185], ["Al", 7.335, 2.921, 25.185], ["Al", 2.433, 5.78, 25.185], ["Al", 7.335, 0.062, 25.185], ["Al", 2.433, 2.921, 25.185], ["Al", -2.469, 5.78, 25.185], ["Sc", -1.653, 7.21, 27.558], ["Sc", 8.152, 1.491, 27.558], ["Sc", 3.25, 4.351, 27.558], ["Al", 3.25, 1.491, 27.558], ["Al", -1.653, 4.351, 27.558], ["Al", 3.25, 7.21, 27.558], ["Al", 5.701, 0.062, 27.558], ["Al", 0.798, 2.921, 27.558], ["Al", 5.701, 5.78, 27.558], ["Al", 0.798, 0.062, 27.558], ["Al", 5.701, 2.921, 27.558], ["Al", 0.798, 5.78, 27.558], ["Al", 2.473, 7.21, 15.847], ["Al", 4.893, 2.915, 15.852], ["Al", -2.488, 7.209, 15.83], ["Al", -0.007, 2.927, 15.852], ["Cu", 3.695, 5.1, 15.701], ["Cu", 6.142, 0.775, 15.755], ["Cu", -1.23, 5.087, 15.742], ["Cu", 1.214, 0.759, 15.749], ["Cu", 6.111, 5.085, 15.748], ["Cu", 8.602, 0.739, 15.701], ["Cu", 1.236, 5.07, 15.752], ["Cu", 3.677, 0.749, 15.739], ["Al", 4.891, 7.21, 14.67], ["Al", 7.35, 2.914, 14.696], ["Al", 0.004, 7.207, 14.72], ["Al", 2.448, 2.925, 14.703], ["Al", 2.447, 5.8, 13.505], ["Al", 4.905, 1.475, 13.516], ["Al", -2.445, 5.792, 13.509], ["Al", -0.007, 1.511, 13.516], ["Al", 7.353, 0.041, 13.503], ["Al", 4.898, 4.325, 13.515], ["Al", 2.458, 0.048, 13.508], ["Al", 0.002, 4.366, 13.515], ["Al", 0.003, 7.212, 12.083], ["Al", 2.452, 2.925, 12.062], ["Al", 4.898, 7.213, 12.042], ["Al", 7.355, 2.922, 12.066], ["Cu", 1.226, 5.069, 11.416], ["Cu", 3.678, 0.777, 11.416], ["Cu", 6.128, 5.063, 11.436], ["Cu", 8.577, 0.787, 11.418], ["Cu", 3.675, 5.06, 11.416], ["Cu", 6.128, 0.776, 11.413], ["Cu", -1.225, 5.07, 11.413], ["Cu", 1.226, 0.783, 11.433], ["Sc", 4.898, 7.21, 17.758], ["Sc", 4.893, 1.486, 18.242], ["Sc", -0.01, 4.356, 18.242], ["Al", 0.004, 1.495, 18.048], ["Al", 4.904, 4.349, 18.048], ["Al", -0.024, 7.211, 17.646], ["Al", 2.438, 0.161, 18.032], ["Al", 7.351, 2.898, 17.708], ["Al", 2.424, 5.742, 18.041], ["Al", 7.326, 0.1, 18.042], ["Al", 2.447, 2.946, 17.721], ["Al", -2.466, 5.683, 18.032], ["Sc", -1.61, 7.212, 20.345], ["Sc", 8.137, 1.519, 20.388], ["Sc", 3.235, 4.329, 20.39], ["Al", 3.234, 1.486, 20.454], ["Al", -1.668, 4.36, 20.455], ["Al", 3.287, 7.212, 20.382], ["Al", 5.724, 0.055, 20.459], ["Al", 0.797, 2.905, 20.466], ["Al", 5.692, 5.811, 20.376], ["Al", 0.79, 0.035, 20.373], ["Al", 5.699, 2.941, 20.465], ["Al", 0.822, 5.791, 20.458], ["Sc", 1.624, 7.212, 22.79], ["Sc", 1.612, 1.483, 22.792], ["Sc", 6.515, 4.36, 22.792], ["Al", 6.519, 1.493, 22.808], ["Al", 1.615, 4.352, 22.807], ["Al", -3.293, 7.211, 22.78], ["Al", 8.978, 0.048, 22.789], ["Al", 4.068, 2.922, 22.809], ["Al", -0.835, 5.784, 22.801], ["Al", 4.067, 0.06, 22.8], ["Al", -0.834, 2.922, 22.807], ["Al", 4.076, 5.798, 22.787]]}, "run_times": ["r²SCAN relaxation of a bulk crystal, in our DFT code, 2 runs (4 to 6 atoms): 8 to 13 s each on 16 vCPUs (AMD EPYC).", "r²SCAN relaxation of the bulk crystals on their common plane lattice, in our DFT code (6 atoms): 116 s on 16 vCPUs (Intel Xeon).", "search for the stack's forms with the learned potentials PET-MAD-XS and PET-MAD, 2 runs (124 atoms): 521 to 529 s each on 16 vCPUs (AMD EPYC, Intel Xeon).", "r²SCAN relaxation of the stack, in our DFT code, 4 runs (120 to 124 atoms): 191 to 555 s each on 16 vCPUs (AMD EPYC, Intel Xeon).", "r²SCAN single point of a strained bulk crystal, in our DFT code, 2 runs (4 to 6 atoms): 50 to 86 s each on 16 vCPUs (AMD EPYC, Intel Xeon).", "r²SCAN single point, in our DFT code (124 atoms): 43 s on one H100.", "r²SCAN relaxation of one of the parted halves, in our DFT code, 2 runs (60 to 64 atoms): 36 to 69 s each on 16 vCPUs (AMD EPYC).", "r²SCAN single point, in our DFT code, 2 runs (60 to 64 atoms): 602 to 881 s each on 16 vCPUs (Intel Xeon).", "PBEsol relaxation of a bulk crystal, in our DFT code, 2 runs (4 to 6 atoms): 8 to 15 s each on 16 vCPUs (AMD EPYC).", "PBEsol single point, in our DFT code, 2 runs (60 to 64 atoms): 152 to 164 s each on 16 vCPUs (AMD EPYC).", "RPBE relaxation of a bulk crystal, in our DFT code, 2 runs (4 to 6 atoms): 12 to 29 s each on 16 vCPUs (AMD EPYC).", "RPBE single point, in our DFT code, 2 runs (60 to 64 atoms): 301 to 759 s each on 16 vCPUs (Intel Xeon).", "PBEsol single point, in our DFT code (124 atoms): 31 s on one H100.", "RPBE single point, in our DFT code (124 atoms): 23 s on one H100.", "r²SCAN transmission in our DFT code, 2 runs (232 atoms): 73 to 238 s each on one H100.", "PBEsol transmission in our DFT code, 2 runs (232 atoms): 59 to 205 s each on one H100.", "LAK transmission in our DFT code, 2 runs (232 atoms): 101 to 322 s each on one H100."]}